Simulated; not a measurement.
{"material": "amorphous Ge₅₀Sb₂₀S₃₀", "nominal_atomic_percent": {"Ge": 50.0, "S": 30.0, "Sb": 20.0}, "how_its_cells_were_made": "A learned potential (a NEP) cooled 6 melts of about 100 atoms (starting temperature 1200 K) at 0.7 K/ps, under 0.3 GPa, and another, PET-MAD, annealed them. VASP, in r²SCAN+rVV10 without spin, then relaxed each glass's atoms and volume at 0 K. The melts were cooled under a load, which was chosen to bring six trial glasses near their measured densities. So fast a quench leaves more disorder than a real glass has, and the composition may really crystallise or unmix.", "cell": "Number 5 of 6. One cell's values scatter about the glass's.", "atoms_in_the_cell": {"Ge": 50, "S": 30, "Sb": 20}, "structure": {"method": "A learned potential's quench, last relaxed in r²SCAN+rVV10 by our DFT code.", "cubic_cell_side_angstrom": 13.537, "positions_angstrom": {"Ge": [[9.21, 2.96, 5.31], [1.02, 8.5, 0.21], [1.36, 2.24, 1.5], [2.94, 12.56, 13.49], [6.53, 6.54, 1.52], [5.66, 6.61, 4.97], [3.88, 10.74, 1.37], [13.42, 9.97, 9.8], [8.92, 12.79, 4.48], [13.47, 4.54, 4.9], [13.53, 2.51, 6.25], [4.68, 0.4, 2.89], [2.21, 0.32, 3.27], [13.42, 10.99, 7.5], [11.73, 10.18, 5.73], [9.99, 11.63, 11.4], [8.81, 4.77, 3.67], [11.68, 8.23, 9.36], [8.16, 3.94, 8.88], [8.93, 9.37, 11.74], [10.89, 1.69, 13.48], [2.03, 1.37, 5.5], [4.99, 8.99, 13.53], [6.18, 5.39, 8.56], [5.0, 8.46, 7.69], [10.23, 0.2, 8.46], [0.64, 2.96, 8.57], [1.71, 11.5, 4.23], [12.3, 8.4, 2.68], [6.64, 3.55, 12.25], [8.17, 0.04, 11.66], [4.63, 10.74, 5.47], [10.56, 5.34, 12.34], [11.91, 10.99, 2.11], [10.12, 13.21, 1.39], [11.39, 1.71, 5.24], [4.58, 1.96, 8.67], [4.29, 4.12, 7.65], [5.14, 6.1, 10.76], [12.47, 11.07, 11.88], [8.98, 3.73, 11.21], [6.98, 1.85, 8.43], [2.3, 4.76, 8.84], [8.09, 11.47, 1.47], [6.62, 4.26, 2.62], [12.71, 6.31, 8.18], [9.13, 7.23, 4.39], [10.79, 7.78, 11.63], [7.12, 1.73, 5.94], [5.67, 2.39, 3.98]], "S": [[4.13, 8.38, 5.44], [8.76, 0.83, 2.94], [12.17, 1.37, 3.15], [1.5, 6.89, 12.14], [13.08, 13.21, 7.85], [0.16, 6.91, 1.68], [6.95, 5.89, 12.12], [10.33, 7.34, 2.38], [10.64, 13.14, 5.95], [12.98, 8.22, 4.97], [10.46, 11.43, 9.1], [6.41, 11.89, 12.16], [7.17, 12.99, 5.79], [9.2, 10.8, 3.53], [2.36, 9.83, 2.81], [12.18, 9.05, 13.01], [2.8, 11.73, 11.4], [4.35, 7.09, 1.07], [6.91, 7.03, 7.13], [10.34, 1.83, 11.23], [7.59, 3.12, 0.85], [3.71, 1.93, 10.75], [6.91, 7.92, 3.53], [6.01, 10.48, 7.27], [12.66, 4.57, 11.81], [1.88, 10.74, 6.45], [7.83, 8.81, 9.86], [7.85, 13.43, 9.2], [9.59, 4.3, 7.16], [12.89, 11.59, 4.19]], "Sb": [[3.31, 13.52, 7.45], [4.63, 8.82, 10.8], [7.69, 8.98, 0.48], [5.0, 11.79, 10.22], [9.45, 9.3, 8.08], [3.6, 3.59, 1.01], [0.27, 12.37, 0.36], [11.58, 6.23, 5.76], [1.28, 0.52, 9.5], [13.49, 1.47, 12.82], [1.69, 6.81, 7.31], [2.14, 5.84, 4.39], [4.78, 1.03, 0.3], [3.58, 3.52, 5.18], [10.13, 4.07, 1.23], [11.95, 4.05, 9.5], [5.81, 11.54, 2.98], [1.88, 8.18, 10.13], [3.08, 4.32, 11.54], [12.84, 3.71, 2.45]]}}, "density": {"method": "The volume that VASP's r²SCAN+rVV10 gave after the learned potential's quench.", "known_error": "It was about 4% under the measured density in 32 chalcogenide glasses and films.", "g_per_cm3": 4.7}, "thermal_conductivity": {"method": "Calculated by the harmonic theory of Allen and Feldman, in r²SCAN+rVV10 without spin, by our plane-wave PAW DFT code. That relaxed the cell's atoms again at its volume, to 0.003 eV/Å, and found its force constants by perturbation theory, at 300 eV and Γ. They were interpolated to 4×4×4 wavevectors. The long-ranged forces of the Born charges are left out in this cell, where the filled and empty levels at that k-point, which may be a defect's, lie within 0.5 eV, and the levels there are smeared by 0.05 eV. A mode's diffusivity sums its couplings to the others by the heat flux, and we gave that sum's delta function a Gaussian's standard deviation of 0.5 meV, which is four spacings of the lower half of the modes. The modes have Bose–Einstein statistics, and the structure is frozen at every temperature. Anharmonicity, the long free paths of sound waves, any electrons' heat and a film's interfaces are left out.", "known_error": "It usually reads low, and it failed its check on changes. For about 35 chalcogenide glasses and films at room temperature, it gave a median of about 0.75 of the measured value, and 0.6 to 1.15 for eight in ten. Most bulk selenides read about 0.7, as did Ge₂Sb₂Te₅, the best-measured film, while one laboratory's films and two Te-rich glasses mostly read high. It followed the changes among bulk Ge–Ga–Se glasses, but among like tellurides it did worse than assuming none. Other temperatures are unchecked, and many such glasses soften or crystallise below 600 K.", "at_300_k_w_per_m_k": 0.218, "along_x_y_and_z_at_300_k_w_per_m_k": [0.221, 0.201, 0.231], "by_temperature_w_per_m_k": {"100 K": 0.188, "150 K": 0.204, "200 K": 0.212, "250 K": 0.216, "300 K": 0.218, "400 K": 0.22, "500 K": 0.221, "600 K": 0.222}}, "run_times": ["r²SCAN+rVV10 relaxation, perturbation theory and Allen–Feldman sums in our DFT code (100 atoms): 651 s on 16 vCPUs (AMD EPYC)."]}